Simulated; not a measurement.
{"formula": "AuOF", "space_group": "R-3", "property": "point defect", "of": {"defect": "Cl on O's site"}, "method": {"name": "r²SCAN supercell at one k-point, searched from several starting structures in PBEsol, relaxed in VASP, given its energies by single points in our DFT code, corrected for its size, and set against HSE06's band edges", "program": "VASP 6.6.1 for the supercells' structures, with our DFT code for their energies, our DFT code for the band edges and the permittivity, our DFT code for the search for higher spins, and pydefect 0.10.1 for the correction", "known_error": "Twenty donors' levels were 0.15 eV from measured ones on average, but the seven deeper than 0.1 eV were 0.4 off and the worst 1.4; formation energies were 0.5 eV off for Schottky and Frenkel pairs, nearly all in halides, and a like calculation of neutral oxygen vacancies was 0.8 eV off. All those tests but the oxygen vacancies' had VASP's energies for the supercells, and not our DFT code's. For those energies the cells weren't relaxed again in our DFT code, which would usually change the energies only slightly. A capture's relaxation and emission peak are more sensitive to that."}, "notes": ["Charges from +1 to −3 were calculated, in a supercell of 72 atoms whose images lie 11.3 Å apart. There, at one mean-value k-point, away from Γ, VASP relaxed 17 defect structures with PBEsol, and then, with r²SCAN, the best at each charge that the defect held. A relaxation stops, often at its first step in the second functional, once it is predicted to gain under 4 meV more in the first or 8 meV in the second, and that gain is counted. One that runs out of steps may have up to 50 meV left. The size correction (after Kumagai and Oba) uses a static permittivity of 4.9 to 5.1 by axis.", "The remaining notes are on the crystal's structure and ground state.", "In our tests on compounds of Rh, Ir, Pd, Pt or Au with oxygen or a halogen, the gap in r²SCAN was typically 30 to 50% narrower than HSE06's, which may itself be too wide."], "caution": "Some of these results are doubtful; see the notes after them.", "values": {"host_band_gap_eV": 3.23, "stable_charges": [1, 0, -1], "further_charges_may_be_stable": true, "transition_levels": [{"charges": "+1/0", "above_valence_band_eV": 2.22, "below_conduction_band_eV": 1.01}, {"charges": "0/-1", "above_valence_band_eV": 2.89, "below_conduction_band_eV": 0.34}], "formation_energy_with_fermi_level_at_valence_band_top_eV": {"+1": 0.15, "0": 2.37, "-1": 5.25}, "formation_energy_with_fermi_level_in_mid_gap_eV": 1.76, "growth_for_these_energies": {"chemical_potentials_from_elements_at_0_K_eV": {"Cl": -1.2, "O": -0.38}, "in_equilibrium_with": ["elemental Au", "Cl₂ gas at 1000 K and 1 bar", "solid Au₃F₈ from the Materials Project"]}, "unpaired_electrons": {"+1": 0, "0": 1, "-1": null}, "capture_of_a_carrier": {"charge_before": 0, "captures": "hole", "zero_phonon_line_eV": 2.22, "relaxation_energy_eV": 0.27, "mean_phonon_energy_meV": 45, "huang_rhys_factor": null, "classical_barrier_to_nonradiative_capture_eV": null, "emission_peak_if_radiative_eV": 1.94, "emission_width_at_300_K_eV": 0.31}}, "structure": {"cell": {"a": 13.35, "c": 6.239}, "sites": [["Au", "18f", 0.0537, 0.4658, 0.1795], ["O", "18f", 0.0054, 0.5837, 0.1201], ["F", "18f", 0.0725, 0.2136, 0.7899]], "relaxed_in": "r²SCAN", "starting_structure": "a guess, made by putting other elements into another crystal's structure, and relaxing or resizing it with learned potentials"}, "ground_state": {"method": "r²SCAN", "program": "our DFT code", "energy_above_hull_meV_per_atom": 0, "magnetic_order": "none"}, "notes_on_the_results": {"notes": ["Aligned by the mean electrostatic potential, HSE06's valence-band top lies 0.87 eV below r²SCAN's, and its conduction-band bottom 0.53 eV above r²SCAN's, whose gap is 1.83 eV with the supercell's settings. These values leave out spin–orbit coupling, which narrows the ground state's gap by 0.03 eV. Unless it is said below, a deep level stays put while those edges move, so its depth changes by that edge's shift.", "The formation energies and levels are from single points in our DFT code with r²SCAN, at the same k-point, on the structures that VASP relaxed: the perfect cell's and the defect's at charges of +1, 0, −1 and −3. The elements' energies are our DFT code's too, as the chemical potentials are. The structures, the spins, the orbitals that decide which states count and the relaxation that follows a capture are VASP's. So are r²SCAN's own gap and band edges above. Any other structure's energy is VASP's, plus the two codes' difference at the nearest of those charges.", "At a charge of +1, it has 3 Au at 2.31 Å and 1 F at 2.72 Å, where O had 3 Au at 1.98 to 2.01 Å, and lies 0.5 Å off the site. At a charge of 0, with one unpaired electron and 41% of the atoms' spin on two Au, it has 3 Au at 2.31 to 2.40 Å and 2 F at 2.72 to 2.82 Å, where O had 3 Au at 1.98 to 2.01 Å, and lies 0.7 Å off the site. At a charge of −1, with two unpaired electrons and 43% of the atoms' spin on two Au, it has 3 Au at 2.28 to 2.48 Å, where O had 3 Au at 1.98 to 2.01 Å, and lies 0.7 Å off the site.", "By these energies the crystal can't form from F₂ and O₂ at 1000 K and 1 bar (−1.09 eV for F and −1.10 eV for O), so the growth that needs the least of those gases is taken, whether or not it is the best.", "Where a closed shell's last filled and first empty orbitals lay close in energy and were at least partly localised, our DFT code relaxed it in r²SCAN both without spin and as a triplet. For the charge of −1, where they lay 0.16 eV apart, the triplet was then relaxed in VASP too, and there it lies 0.09 eV lower than the closed shell, and so takes its place. So the spin at −1 is unsure in r²SCAN. No state with opposed spins and no net moment was sought.", "At a charge of 0 the defect can capture a hole from the valence-band top, which frees 2.22 eV. The atoms then move, by 2.7 amu^½ Å in mass-weighted distance, and give 0.27 eV to phonons, so the emission peaks at 1.94 eV. Of that relaxation, 0.07 eV is the correction for the cell's size, mostly for the ions' polarisation beyond it. The motion and its forces are only those within the cell. By the forces that set off that motion, the phonons' mean energy is 45 meV. That makes the band 0.26 eV wide at half its height in the cold, and 0.31 eV at 300 K. The classical barrier to capture and the Huang–Rhys factor are too sensitive to the small forces that were left on the initial structure to be given. Any error in HSE06's gap passes into these energies. Stiff modes rule the phonons' mean energy, so a Huang–Rhys factor made from it would be a lower bound. In our tests in GaN, this method's emission peaks were 0.15 to 0.9 eV too low.", "This method gives each carrier all of its band edge's move from r²SCAN to HSE06, or none of it, though a carrier may really take a part. Carriers in a wide orbital are given all of it, which raises the calculated state by 1.1 eV at a charge of −3, and may be too much. So the energy at a charge of −3 turns on that, and isn't settled.", "These numbers aren't settled, and are only for information. With the Fermi level at the valence-band top, the formation energy came out at 13.61 eV at a charge of −3.", "The supercell's shape and volume were held, and the strain around this Cl reaches its images, so the formation energies may be too high or too low.", "The level (0/−1) lies inside r²SCAN's own conduction band, and would leave the gap if it moved with that edge to HSE06's. Each charge's spin was chosen at a k-point that splits degenerate levels, and in PBEsol unless another came close there or a triplet was run as above, so a higher one may be the true one. Only the nearest neighbours are listed, so longer bonds may be left out. HSE06 often makes so wide a gap too narrow, by a few tenths of an eV or, in the widest, by over 2 eV, so levels may lie further from one edge or both than is given, and one just inside the true gap may be missed. The edges' error also passes into the formation energies of charged states, and of those with a shallow or localised carrier."]}, "run_times": {"this_property": ["Our DFT code, r²SCAN single point (18 atoms, 32 k-points): 9 s on 4 vCPUs (AMD EPYC).", "Our DFT code, HSE06 single point with band energies (18 atoms, 32 k-points, bands at 2 k-points): 71 s on 16 vCPUs (AMD EPYC).", "Our DFT code, r²SCAN single point with band energies (18 atoms, 80 k-points, bands at 4 k-points): 12 s on 4 vCPUs (AMD EPYC).", "Our DFT code, r²SCAN DFPT Γ-point phonons, permittivity and Born charges with their ground state (18 atoms, 54 k-points, further k-points of its own for the field's response): 44 s on 16 vCPUs (AMD EPYC).", "pydefect, finite-size charge corrections, 22 runs: 2 to 4 s each on 4 vCPUs (AMD EPYC), summing to 57 s.", "Our DFT code, r²SCAN relaxation of a supercell's atoms, to compare its spins, 2 runs (72 atoms, 1 k-point): 99 s (4 steps) and 4.3 min (spin-polarised, 5 steps) on 4 vCPUs (AMD EPYC).", "Our DFT code, r²SCAN single point, 5 runs (72 atoms, 1 k-point): from 35 s to 2.9 min (spin-polarised, charged cell) on 4 vCPUs (Intel Xeon), summing to 8.6 min.", "Its runs, timed or not, include those on the perfect crystal, and any on an element, but not those behind its hull of competing phases."]}}